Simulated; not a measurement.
{"material": "amorphous C₈₀H₂₀ at 2.796 g/cm³", "family": "covalent amorphous films", "design": {"base": "C", "second": "H", "second_percent": 20, "third": null, "third_percent": 0, "fourth": null, "fourth_percent": 0, "packing": 92}, "nominal_atomic_percent": {"C": 80.0, "H": 20.0}, "method": "One cell of this glass, which learned potentials quenched from the melt and DFT then relaxed. One cell's values scatter about the glass's. Springs hindered gas molecules from forming while it was hot, and where there is Si they also hinder any O from bonding to C or H. The density is an input. So fast a quench leaves far more dangling bonds than a real film has, and the composition may really crystallise or unmix. VASP then calculated the cells in r²SCAN+rVV10 at one k-point, without spin. A cell counts as relaxed if no force is over 0.15 eV/Å. A learned potential proposes how the ions follow a strain or a field, and directions in which it slides are pinned. That can leave one cell's modulus a fifth too high. The moduli are Voigt's averages, an upper bound. Neighbours are counted within 0.4 Å of the sum of their covalent radii but not across four-membered rings, and their means are over the atoms other than hydrogen. The mean bond length averages each kind of bond's median, and leaves out bonds to hydrogen. The formation energy is from the elements' crystals and molecules, whose runs had their own cutoff and k-meshes, with no correction. The electrons' responses are plain r²SCAN's. The spectrum is of independent electrons on a finer mesh, with the empty bands raised by HSE06's shift. The index is at 633 nm, from ε∞ in a finite field, with that spectrum's dispersion. A defect's absorption can pull a cell's index below √ε∞.", "check_against_measurements": {"summary": "Against measurements on deposited films, at their measured densities, this method's mean error, and its root-mean-square error in a change, were: Young's modulus 15% high and 31% (9 cases, and 4 with no value); index 31% high and 76% (10 cases, and 7 with no value); dielectric constant κ 4% low and 23% (13 cases, and 1 with no value). Over amorphous materials of all sorts, they were 1% high and 2% for 50 bond lengths, and 1% high and 13% for 53 coordination numbers. The index did no better than predicting no change. No formation energy or thermal conductivity was compared.", "properties": {"Young's modulus": {"bar": "missed, with an error in a change of 31%, against a bar of 22% and 143% for predicting no change", "least_change_taken_as_resolved": "37%"}, "dielectric constant κ": {"bar": "missed, with an error in a change of 23%, against a bar of 15% and 40% for predicting no change", "least_change_taken_as_resolved": "27%"}, "mean bond length": {"bar": "missed, with an error in a change of 2.7% among films, against a bar of 2% and 22% for predicting no change", "least_change_taken_as_resolved": "4%"}, "mean coordination number": {"bar": "missed, with an error in a change of 13% (15% among films), against a bar of 10% and 69% for predicting no change", "least_change_taken_as_resolved": "17%"}}, "failed": {"refractive index": "an error in a change of 76%, against a bar of 3.5% and 18% for predicting no change"}}, "atoms_in_the_cell": {"C": 95, "H": 24}, "density_g_per_cm3": 2.796, "youngs_modulus_gpa": 515.244, "mean_coordination": 3.611, "mean_bond_length_angstrom": 1.506, "formation_energy_ev_per_atom": 0.437, "pressure_gpa": 19.48, "bulk_modulus_gpa": 306.226, "shear_modulus_gpa": 211.239, "hse06_gap_between_levels_at_gamma_ev": 0.311, "failures": ["It gave no response to a field. Its gap in r²SCAN is under 0.25 eV, which is too narrow for a finite field."], "structure_from_the_learned_potential": {"cubic_cell_side_angstrom": 8.845, "positions_angstrom": {"C": [[5.737, 0.06, 4.604], [2.675, 8.085, 4.938], [6.561, 2.157, 4.164], [4.852, 6.109, 4.211], [0.821, 7.27, 6.68], [1.943, 5.379, 3.771], [1.576, 3.228, 2.058], [1.813, 8.105, 7.605], [3.68, 0.362, 2.8], [6.604, 3.493, 4.649], [6.334, 6.388, 4.58], [2.864, 2.769, 2.656], [7.301, 1.355, 6.239], [8.049, 5.4, 7.708], [8.253, 1.643, 0.09], [7.144, 3.636, 6.098], [2.528, 5.736, 5.198], [4.263, 6.886, 3.131], [1.493, 1.053, 3.779], [1.727, 4.504, 1.122], [8.503, 2.798, 7.997], [5.597, 1.918, 3.144], [6.755, 7.79, 4.194], [7.354, 5.608, 3.742], [4.469, 6.465, 1.83], [7.923, 3.596, 2.394], [3.41, 3.61, 6.689], [0.132, 1.36, 1.273], [4.965, 5.588, 6.536], [6.994, 7.335, 6.828], [0.797, 4.453, 4.163], [7.417, 5.05, 6.434], [1.5, 1.809, 1.447], [8.157, 4.355, 1.123], [3.152, 3.518, 8.168], [3.21, 7.917, 3.422], [0.641, 2.42, 5.577], [7.015, 7.62, 2.758], [3.107, 7.409, 7.276], [4.931, 8.617, 5.881], [5.909, 8.396, 7.003], [2.11, 4.342, 8.533], [2.402, 7.603, 1.155], [0.431, 2.049, 4.09], [0.422, 3.329, 3.134], [6.26, 3.919, 8.513], [1.783, 0.772, 7.399], [6.433, 6.09, 6.068], [7.641, 6.458, 2.568], [1.5, 7.923, 0.201], [2.418, 1.317, 2.656], [5.083, 3.742, 4.893], [6.665, 8.844, 0.76], [1.553, 1.256, 6.047], [8.326, 8.087, 4.639], [6.519, 0.875, 7.351], [3.708, 7.106, 0.817], [8.406, 0.6, 2.29], [4.796, 5.848, 7.987], [4.937, 0.763, 3.477], [6.94, 4.281, 3.342], [0.059, 0.566, 3.676], [3.761, 7.674, 5.901], [0.436, 5.182, 1.32], [5.502, 1.958, 7.504], [5.413, 5.045, 0.127], [5.889, 3.358, 7.114], [4.623, 1.727, 8.474], [0.622, 5.963, 7.528], [7.412, 6.708, 8.153], [7.768, 4.138, 8.595], [4.72, 4.671, 3.808], [0.16, 6.198, 2.11], [0.458, 6.917, 4.377], [5.197, 2.915, 2.253], [1.242, 3.747, 5.385], [8.339, 7.944, 6.213], [7.177, 0.836, 8.656], [8.155, 2.542, 6.481], [6.659, 1.161, 5.041], [4.03, 6.259, 5.468], [2.059, 0.583, 5.014], [3.815, 2.732, 0.224], [4.815, 4.098, 6.328], [1.587, 7.001, 5.369], [7.284, 8.735, 1.949], [3.968, 6.887, 8.346], [1.17, 6.63, 3.085], [5.258, 5.318, 1.485], [1.648, 4.992, 7.424], [2.139, 7.495, 2.543], [5.596, 4.325, 2.604], [8.633, 5.571, 4.471], [2.24, 4.503, 6.131], [3.927, 2.852, 1.637]], "H": [[2.732, 1.145, 7.776], [6.613, 6.576, 8.843], [7.465, 2.651, 2.155], [1.011, 1.13, 8.047], [8.376, 0.108, 6.627], [3.721, 4.524, 3.532], [8.129, 7.309, 8.672], [0.53, 8.236, 0.531], [4.59, 0.752, 0.086], [2.693, 6.387, 7.145], [4.566, 2.795, 4.75], [2.057, 1.783, 0.532], [4.47, 0.742, 6.083], [8.334, 5.368, 5.59], [6.111, 3.135, 0.414], [0.81, 6.359, 8.542], [5.312, 8.1, 7.843], [3.325, 2.628, 6.226], [2.585, 4.975, 3.041], [3.987, 0.128, 1.781], [2.573, 5.092, 1.49], [3.137, 3.079, 3.655], [0.706, 3.042, 8.028], [5.819, 8.208, 0.611]]}}, "structure_relaxed_by_dft": {"cubic_cell_side_angstrom": 8.845, "positions_angstrom": {"C": [[5.744, 0.045, 4.608], [2.678, 8.08, 4.928], [6.527, 2.157, 4.179], [4.867, 6.11, 4.206], [0.827, 7.277, 6.677], [1.936, 5.38, 3.763], [1.565, 3.211, 2.063], [1.822, 8.117, 7.603], [3.676, 0.364, 2.817], [6.588, 3.496, 4.654], [6.343, 6.392, 4.581], [2.862, 2.747, 2.671], [7.286, 1.356, 6.241], [8.036, 5.389, 7.716], [8.254, 1.628, 0.085], [7.139, 3.623, 6.096], [2.537, 5.729, 5.184], [4.286, 6.901, 3.134], [1.478, 1.039, 3.781], [1.704, 4.487, 1.126], [8.498, 2.788, 7.988], [5.572, 1.922, 3.161], [6.761, 7.789, 4.197], [7.353, 5.613, 3.737], [4.467, 6.457, 1.826], [7.923, 3.582, 2.411], [3.421, 3.623, 6.693], [0.129, 1.341, 1.272], [4.98, 5.594, 6.528], [6.998, 7.337, 6.835], [0.805, 4.449, 4.161], [7.411, 5.04, 6.446], [1.494, 1.802, 1.446], [8.13, 4.346, 1.127], [3.147, 3.54, 8.172], [3.213, 7.919, 3.423], [0.646, 2.421, 5.58], [6.985, 7.621, 2.763], [3.118, 7.414, 7.271], [4.93, 8.623, 5.875], [5.905, 8.401, 7.004], [2.093, 4.337, 8.532], [2.401, 7.61, 1.157], [0.43, 2.044, 4.095], [0.423, 3.321, 3.144], [6.26, 3.919, 8.504], [1.827, 0.79, 7.399], [6.437, 6.099, 6.064], [7.614, 6.451, 2.541], [1.507, 7.928, 0.191], [2.402, 1.301, 2.654], [5.074, 3.743, 4.889], [6.649, 8.844, 0.764], [1.581, 1.27, 6.045], [8.319, 8.102, 4.643], [6.507, 0.871, 7.355], [3.719, 7.127, 0.818], [8.396, 0.597, 2.292], [4.8, 5.85, 7.988], [4.933, 0.752, 3.486], [6.938, 4.276, 3.341], [0.05, 0.556, 3.687], [3.768, 7.675, 5.892], [0.421, 5.181, 1.324], [5.499, 1.959, 7.499], [5.416, 5.051, 0.114], [5.891, 3.363, 7.109], [4.631, 1.758, 8.491], [0.62, 5.959, 7.533], [7.412, 6.713, 8.16], [7.767, 4.118, 8.589], [4.729, 4.67, 3.789], [0.154, 6.213, 2.092], [0.452, 6.927, 4.371], [5.217, 2.896, 2.238], [1.249, 3.741, 5.387], [8.346, 7.959, 6.223], [7.168, 0.833, 8.661], [8.144, 2.528, 6.487], [6.66, 1.146, 5.039], [4.039, 6.253, 5.461], [2.064, 0.58, 5.013], [3.84, 2.794, 0.232], [4.821, 4.109, 6.327], [1.594, 7.0, 5.359], [7.263, 8.741, 1.96], [3.987, 6.908, 8.344], [1.166, 6.633, 3.081], [5.278, 5.327, 1.481], [1.641, 4.98, 7.404], [2.123, 7.534, 2.541], [5.609, 4.329, 2.592], [8.627, 5.567, 4.473], [2.261, 4.502, 6.13], [3.926, 2.854, 1.653]], "H": [[2.798, 1.137, 7.755], [6.623, 6.61, 0.024], [7.443, 2.639, 2.18], [1.077, 1.18, 8.055], [8.404, 0.107, 6.685], [3.73, 4.538, 3.501], [8.147, 7.315, 8.661], [0.517, 8.201, 0.508], [4.582, 0.79, 0.13], [2.701, 6.416, 7.117], [4.546, 2.802, 4.764], [2.038, 1.781, 0.523], [4.459, 0.748, 6.081], [8.374, 5.372, 5.575], [6.116, 3.138, 0.409], [0.794, 6.31, 8.55], [5.315, 8.102, 7.849], [3.345, 2.627, 6.254], [2.575, 4.977, 3.027], [3.981, 0.129, 1.78], [2.566, 5.057, 1.489], [3.13, 3.062, 3.671], [0.699, 3.045, 8.006], [5.81, 8.199, 0.601]]}}, "run_times": ["melt and quenches on learned NEPs in LAMMPS, and an anneal on PET-MAD-S 1.6, 6 runs (113 to 119 atoms): 4,083 to 4,361 s each on 4 vCPUs (Intel Xeon).", "r²SCAN+rVV10 relaxation in VASP, 6 runs (113 to 119 atoms): 299 to 3,768 s each on 16 vCPUs (AMD EPYC).", "r²SCAN response to a field in VASP, with no result, 3 runs: 25 to 49 s each on 16 vCPUs (Intel Xeon).", "r²SCAN+rVV10 elastic constants in VASP, 6 runs (113 to 119 atoms): 377 to 1,240 s each on 16 vCPUs (AMD EPYC, Intel Xeon).", "HSE06 levels in VASP, 4 runs (113 to 119 atoms): 72 to 597 s each on 16 vCPUs (AMD EPYC, Intel Xeon).", "r²SCAN optical spectrum in VASP, 4 runs (113 to 119 atoms): 299 to 668 s each on 16 vCPUs (AMD EPYC, Intel Xeon).", "r²SCAN response to a field in VASP (113 atoms): 1,579 s on 16 vCPUs (AMD EPYC).", "r²SCAN+rVV10 force constants in VASP (113 atoms): 243 s on 16 vCPUs (Intel Xeon)."]}